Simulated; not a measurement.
{"formula": "Li5PaS5", "space_group": "C2/m", "property": "spin–orbit splittings at the band edges", "method": {"name": "r²SCAN with spin–orbit coupling", "program": "dft", "known_error": "In our tests on 11 semiconductors with no atom heavier than tellurium, r²SCAN's split-off energies were typically 5% under the measured ones (in Carrier and Wei, arXiv:cond-mat/0403409), while its gaps are usually too narrow, and its spin splittings have had only one test against measurement (Sakano et al., arXiv:1205.3005)."}, "notes": ["The bands, and so the gap, were made self-consistent with spin–orbit coupling, with no atom moved.", "The crystal has an inversion, which with time reversal keeps every level twofold, so no band's spins are split.", "Coordinates of k are in the reciprocal axes of the conventional cell.", "The remaining notes are on the crystal's structure and ground state.", "Few compounds of Pa have been made, so a missing competing phase is likelier than usual.", "The gap in r²SCAN is typically 20 to 30% too narrow, by our tests.", "With spin–orbit coupling a gap in r²SCAN is usually too narrow, so it needn't be nearer the real one than the gap without."], "values": {"r²SCAN_gap_without_the_coupling_eV": 2.1, "r²SCAN_gap_with_the_coupling_eV": 1.92, "valence_top_at": "near k = (0, 0.47, 0.5)", "conduction_bottom_at": "zone-boundary point k = (0.5, 0.5, 0)", "valence_spin_splitting_meV": 0, "valence_spin_splitting_coefficient_α_eV_Å": 0, "conduction_spin_splitting_meV": 0, "conduction_spin_splitting_coefficient_α_eV_Å": 0}, "structure": {"cell": {"a": 12.16, "b": 5.299, "c": 7.405, "beta": 110.03}, "sites": [["Li", "2a", 0, 0, 0], ["Li", "4i", 0.3034, 0, 0.1745], ["Li", "4i", 0.3094, 0, 0.6341], ["Pa", "2c", 0, 0, 0.5], ["S", "2d", 0, 0.5, 0.5], ["S", "4i", 0.1512, 0, 0.3187], ["S", "4i", 0.1695, 0, 0.8292]], "relaxed_in": "r²SCAN", "starting_structure": "a calculated one from the Open Quantum Materials Database"}, "ground_state": {"method": "r²SCAN", "program": "dft", "energy_above_hull_meV_per_atom": 33, "magnetic_order": "none"}, "notes_on_the_results": {"notes": ["Without the coupling, neither edge is a threefold level that lies clear of the other bands, so no split-off energy is given."]}, "run_times": {"this_property": ["r²SCAN+SOC single point with band energies (11 atoms, 36 k-points, with a search for the band edges over many further k-points): 11 s on 16 vCPUs (Intel Xeon)."]}}